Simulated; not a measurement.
{"formula": "Ti6IrGa5", "space_group": "Immm", "property": "magnetic moments under pressure", "method": {"name": "r²SCAN, from cells of slightly less and more volume with the shape and atoms relaxed, at 0 K", "program": "dft", "known_error": "In our tests of r²SCAN on three strongly magnetic metals, the net moment's fall with pressure was within 12% of the measured one in two of them, but three times too small in YFe₂, and in 29 crystals whose d ln m/d ln V was 1 or more, another meta-GGA found no magnetic order in half, and typically differed by a factor of two in the rest."}, "notes": ["The values leave out spin–orbit coupling."], "caution": "The crystal's structure or ground state is in some doubt; see the notes after the results.", "values": {"log_moment_slope_with_log_volume": null, "hydrostatic_bulk_modulus_GPa": 135}, "structure": {"cell": {"a": 3.934, "b": 7.85, "c": 11.885}, "sites": [["Ti", "4g", 0, 0.2436, 0], ["Ti", "8l", 0, 0.2537, 0.3333], ["Ir", "2b", 0, 0.5, 0.5], ["Ga", "2c", 0.5, 0.5, 0], ["Ga", "4i", 0, 0, 0.1635], ["Ga", "4j", 0.5, 0, 0.3377]], "relaxed_in": "r²SCAN", "starting_structure": "a calculated one from the Alexandria database"}, "ground_state": {"method": "r²SCAN", "program": "dft", "energy_above_hull_meV_per_atom": 15, "magnetic_order": "antiferromagnetic", "kind_of_order_is_decided_in_this_method": false}, "notes_on_the_results": {"notes": ["With 2% less and more volume (steps of 0.02 in ln V), and the shape and atoms relaxed, in the same magnetic order, the pressure changes by +2.82 and −2.57 GPa, which is a bulk modulus of 135 GPa. Each 1% of volume changes a by 0.31%, b by 0.34% and c by 0.35%.", "The moments are lost when squeezed, so no slope is given. From the squeezed cell to the stretched one, the integral of the spin density's size is 0.012, 0.122 and 0.182 μB per atom.", "The remaining notes are on the crystal's structure and ground state.", "The magnetic order is undecided, since the lowest states are too close to rank with confidence. Only some starts reach its moments, and DFT often gives such a metal moments that the real one lacks, so this one's may not be real."]}, "run_times": {"this_property": ["r²SCAN relaxation in a fixed cell, 8 runs (24 atoms, 294 k-points, spin-polarised): from 3.2 min (4 steps) to 9.8 min (2 steps) on 16 vCPUs (Intel Xeon), summing to 45 min."]}}